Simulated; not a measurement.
{"formula": "Ca4Bi2O", "space_group": "I4/mmm", "property": "surface energy and band edges", "of": {"face": "(1 0 7)", "termination": "half a plane of CaBi2, with Ca at 0.73 Å beneath it as cut"}, "method": {"name": "r²SCAN+rVV10 on a slab, with HSE06 for the band edges that are marked so", "program": "dft", "known_error": "In our tests on ten faces, ionisation energies were on average 0.4 eV off in HSE06 and 0.8 in r²SCAN, and up to 1.1 and 1.7 too low (MgO), and seven faces' affinities 0.3 and 0.4 eV off on average, and up to 0.9 and 1.2; the surface energy is untested."}, "notes": ["The band edges are the crystal's own, and leave out the face's states in the gap.", "The cut leaves half of one plane on each side, and a face that ends in a whole plane can have very different values.", "The cut breaks 13.8 Ca–Bi (3.22 to 3.36 Å) and 3.5 Ca–O (2.36 to 2.68 Å) bonds per nm², for the two new faces together.", "The slab is bare and stoichiometric. A learned potential (PET-OMat) chose its cut and starting positions, from which r²SCAN+rVV10 relaxed it, with its middle held. A reconstruction may have been missed.", "The remaining notes are on the crystal's structure and ground state.", "Without spin–orbit coupling, the gap in r²SCAN+rVV10 of a compound of Pb, Bi or Po can be far wider than the real one, as it is in PbTe and Bi₂Te₃.", "With spin–orbit coupling a gap in r²SCAN+rVV10 is usually too narrow, so it needn't be nearer the real one than the gap without."], "structure": {"cell": {"a": 4.716, "c": 16.418}, "sites": [["Ca", "4c", 0, 0.5, 0], ["Ca", "4e", 0, 0, 0.1631], ["Bi", "4e", 0, 0, 0.3594], ["O", "2a", 0, 0, 0]], "relaxed_in": "r²SCAN+rVV10", "starting_structure": "a calculated one from the Materials Project", "slab": {"atoms": 112, "thickness_A": 16.8, "surface_cell": {"a": 9.43, "b": 18.59, "gamma": 97.3}}}, "values": {"surface_energy_J_per_m2": 0.91, "ionisation_energy_eV": 3.62, "electron_affinity_eV": 2.48, "ionisation_energy_hse06_eV": 3.69, "electron_affinity_hse06_eV": 2.27, "gap_at_face_eV": 0.2, "filled_surface_states_above_valence_top_eV": 0.6, "empty_surface_states_below_conduction_bottom_eV": 0.35, "tensile_surface_stress_averaged_over_directions_N_per_m": -0.2, "outer_atoms_move_out_from_slab_middle_A": {"Bi": -0.03, "Ca": -0.12}}, "ground_state": {"method": "r²SCAN+rVV10", "program": "dft", "energy_above_hull_meV_per_atom": 0, "magnetic_order": "none"}, "notes_on_the_results": {"notes": ["The values leave out spin–orbit coupling, which takes the crystal's gap from 1.15 to 0.63 eV, and can move both band edges."]}, "run_times": {"this_property": ["The learned potential PET-OMat, first guess at the structure, which DFT may not use (7 atoms): 9 s on 4 vCPUs (Intel Xeon).", "The learned potential PET-OMat, screening and relaxations of candidate slabs, 3 runs (at most 128 atoms): from 34 s (1 face) to 3.6 min (14 faces) on 16 vCPUs, summing to 5.5 min.", "r²SCAN+rVV10 relaxation in a fixed cell (14 atoms, 16 k-points, cell with vacuum, 7 steps): 2.4 min on 4 vCPUs (Intel Xeon).", "r²SCAN+rVV10 relaxation in a fixed cell, 5 runs (cell with vacuum): from 2.0 min (21 atoms, 16 k-points, 5 steps) to 2.5 h (112 atoms, 6 k-points, 16 steps) on 16 vCPUs, summing to 3.0 h.", "r²SCAN+rVV10 single point, 7 runs: from 13 s (7 atoms, 75 k-points) to 3.1 min (28 atoms, 9 k-points, cell with vacuum) on 4 vCPUs (Intel Xeon), summing to 7.1 min.", "r²SCAN+rVV10 single point, 5 runs: from 19 s (14 atoms, 96 k-points) to 24 min (112 atoms, 6 k-points, cell with vacuum) on 16 vCPUs, summing to 31 min.", "r²SCAN+rVV10 single point with band energies, 3 runs (cell with vacuum): from 29 s (21 atoms, 25 k-points, bands at 17 k-points) to 42 min (112 atoms, 6 k-points, bands at 10 k-points) on 16 vCPUs, summing to 46 min.", "r²SCAN+rVV10 single point with band energies, 2 runs (7 atoms, bands at 1 k-point): 10 s (75 k-points) and 12 s (147 k-points) on 4 vCPUs (Intel Xeon).", "HSE06 single point with band energies (7 atoms, 147 k-points, bands at 3 k-points): 57 s on 16 vCPUs (AMD EPYC).", "HSE06 single point, 2 runs (cell with vacuum): 1.9 min (14 atoms, 9 k-points) and 9.1 min (28 atoms, 4 k-points) on 16 vCPUs (Intel Xeon).", "HSE06 single point (70 atoms, 2 k-points, cell with vacuum): 58 min on 32 vCPUs (Intel Xeon).", "Together these used 105 vCPU-hours.", "These runs were for 3 cuts of its faces together."]}}